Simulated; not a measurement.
{"formula": "Ba2Bi2O5", "space_group": "P4/mmm", "property": "optical response and colour of a metal", "method": {"name": "r²SCAN", "program": "dft", "known_error": "In our tests on 21 metals, its reflectance near 633 nm missed the measured one by 4 percentage points in the median, but by 19 to 28 in copper, TiN and AuAl₂, and in an earlier test by 38 in VN."}, "notes": ["The spectrum is that of independent particles, without local fields or spin–orbit coupling. The free electrons' damping isn't calculated, but taken as 0.1 eV. The transitions between bands are smeared by 0.1 eV, and their lifetimes, which would smooth peaks and dips, are left out.", "A reflectance is a flat surface's at normal incidence, and the colour is that of its mirror reflection in daylight. They and ε are means over polarisations. The film is free-standing and has that mean ε, and the sunlight is AM1.5G. The sphere is far smaller than the wavelength, and a value for a range is a mean over photon energy."], "caution": "Some of these results are doubtful; see the notes after them.", "structure": {"cell": {"a": 4.553, "c": 7.835}, "sites": [["Ba", "1a", 0, 0, 0], ["Ba", "1b", 0, 0, 0.5], ["Bi", "2h", 0.5, 0.5, 0.2677], ["O", "1c", 0.5, 0.5, 0], ["O", "4i", 0, 0.5, 0.263]], "relaxed_in": "r²SCAN", "starting_structure": "a calculated one from the Open Quantum Materials Database"}, "values": {"unscreened_plasma_energy_of_free_electrons_eV": null, "polarisation_of_plasmon_and_onset": "none, as they are those of the mean ε", "lowest_plasmon_eV": null, "interband_onset_eV": 0.65, "reflectance_percent": {"450 nm": 22, "550 nm": 22, "633 nm": 24, "650 nm": 25}, "permittivity_at_633_nm": {"ε1": 7.5, "ε2": 3.4}, "interband_ε2": {"0.5 eV": 0.06, "0.75 eV": 1.6, "1 eV": 1.1, "1.25 eV": 0.94, "1.5 eV": 0.97, "2 eV": 3.5, "3 eV": 3.9, "5 eV": 4.1}, "colour_CIELAB": {"L*": 54, "a*": 3, "b*": 0, "C*": 3}, "sunlight_absorbed_by_an_opaque_piece_percent": 79, "daylight_through_a_10_nm_film_percent": 67, "width_of_hyperbolic_range_eV": 0.03, "absorption_of_a_small_sphere_in_water_um2_per_um3": {"400 to 700 nm": 7.9, "700 to 1350 nm": 1.8}, "mean_interband_ε2_from_800_to_2500_nm": 1.0}, "ground_state": {"method": "r²SCAN", "program": "dft", "energy_above_hull_meV_per_atom": 94, "magnetic_order": "none"}, "notes_on_the_results": {"notes": ["In this method it is a semimetal, whose few free carriers depend on how the Fermi level is smeared. Their plasma energy comes out about 1.4 eV (1.5 across c and 1.2 along c), which is too rough to count as a value, and the plasmon gets none either.", "Up to 8 eV, the mean ε₂ of the transitions between bands has local peaks of 1.5 at 0.8 eV, 5.6 at 3.7 eV and 5.8 at 6.4 eV. It first reaches 1 at 0.65 eV.", "At 633 nm, depending on the polarisation, it reflects 26% across c and 21% along c, a contrast of 6 points by the unrounded values.", "The absorption of a small sphere of it in water has no strong, clear peak between 0.5 and 5 eV, but rises to 32 μm² per μm³ by 5 eV. The sphere's plasmon needs ε₁ near −3.5 and a small ε₂.", "From 0.41 eV to 0.54 eV, ε₁ is negative for one polarisation and positive for another. But to count as hyperbolic it has to be larger in size than ε₂ in both, and no such range is 0.05 eV wide. Within that stretch it comes nearest at 0.46 eV, where ε is −2.7 + 2.1i across c and 2.3 + 1.5i along c.", "The remaining notes are on the crystal's structure and ground state.", "The crystal lies 94 meV per atom above another structure of this formula, one from our own calculations in space group P2_1/m.", "Another structure of this formula, one from the Materials Project in space group P2_1/c, lies 92 meV per atom below the crystal.", "The ground state's bands, in r²SCAN, touch or overlap only slightly, and that functional can close a real gap."]}, "run_times": {"this_property": ["r²SCAN single point with independent-particle optics (9 atoms, 384 k-points, 58 empty bands): 9.7 min on 4 vCPUs (AMD EPYC)."]}}